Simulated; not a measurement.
{"material": "amorphous Nb₀.₈Ti₀.₂O₁.₄₆N₀.₆₃ on 4H-SiC", "family": "amorphous insulators on GaN and silicon carbide", "design": {"channel": "4H-SiC", "host": "Nb", "guest": "Ti", "share": 0.2, "nitrogen": 0.3}, "what": "one periodic stack of amorphous Nb₀.₈Ti₀.₂O₁.₄₆N₀.₆₃ and 4H-SiC(0001), with two interfaces", "formula": "Nb24Ti6C120H24N22O51Si120", "method": "Quenched from the melt with the learned potential PET-MAD, and partly relaxed in r²SCAN with the channel's inner planes held. The barriers use this stack's line-up, HSE06 edges for the channel, and dielectric-dependent PBE0 edges for the vibrating glass. The channel is two mirrored halves, whose backs are capped with hydrogen and face each other across a gap.", "check_against_measurements": {"summary": "Barriers for holes were compared with 18 photoemission values from three groups, mostly of simple oxides on GaN. A change of insulator within one group's values was 0.63 eV off, against 1.03 eV for predicting no change, but among the metal oxides alone it was hardly better than predicting no change. Barriers for electrons failed the same check (1.6 eV off, no better than no change), and oxynitrides, the interface's own dipole and the other properties are unchecked.", "properties": {"barrier for holes": {"bar": "missed, with an error in a change of 0.63 eV, where 0.5 was allowed and predicting no change gives 1.03", "least_change_taken_as_resolved": "0.65 eV"}}, "failed": {"barrier for electrons": "an error in a change of 1.63 eV, against a bar of 0.50 and 1.60 for predicting no change"}}, "known_limit": "Against 12 measured cases on GaN and SiC, ten of this method's conduction edges were within about 0.8 eV, as often high as low. MgO's was about 3 eV too low, and that of an oxide of Al and Ti 1.5 eV too high. So a change in the barrier for electrons between insulators was no better than predicting none.", "caveats": ["By our own rule, a cell is partly crystallised if its cations' strongest Bragg peak is over half a perfect crystal's. Glassy ones have 0.15 to 0.4 of it, and some lie between.", "The hybrid's gaps of these glasses can miss those of real films by about 2 eV either way. Silica's is 9.9 eV against a measured 8.9 (Afanas'ev and Stesmans, 2000), and MgO's barriers on GaN are 2.3 eV for holes and 0.1 for electrons, against a measured 1.2 and 2.8 (Supardan and colleagues, 2019)."], "quench_ps": 13.8, "partly_crystallised": false, "strongest_bragg_peak_of_the_cations": 0.371, "barriers_ev": {"electrons": -0.876, "holes": 1.04}, "r2scan_gap_at_one_k_point_ev": 1.766, "largest_force_left_ev_angstrom": 0.566, "structure_from_learned_potential": {"lattice_angstrom": [[9.228, 5.328, 0.0], [-9.228, 5.328, 0.0], [0.0, 0.0, 43.916]], "sites_fractional": [["Si", 0.9995, 0.498, 0.6249], ["Si", 0.1653, 0.8282, 0.6251], ["Si", 0.0037, 0.0011, 0.6231], ["Si", 0.1645, 0.332, 0.6242], ["Si", 0.3312, 0.6662, 0.6242], ["Si", 0.3312, 0.1662, 0.6246], ["Si", 0.4939, 0.4972, 0.6246], ["Si", 0.6611, 0.8283, 0.6228], ["Si", 0.5018, 0.9989, 0.625], ["Si", 0.6636, 0.3315, 0.6247], ["Si", 0.8308, 0.6656, 0.6243], ["Si", 0.832, 0.167, 0.6239], ["C", 0.1645, 0.6639, 0.6096], ["C", 0.3328, 0.9985, 0.6115], ["C", 0.1673, 0.1679, 0.6091], ["C", 0.3297, 0.499, 0.6096], ["C", 0.4969, 0.832, 0.6093], ["C", 0.4974, 0.3324, 0.6103], ["C", 0.6634, 0.6626, 0.6099], ["C", 0.8324, 0.9979, 0.6098], ["C", 0.6651, 0.1652, 0.6095], ["C", 0.8326, 0.4994, 0.6108], ["C", 0.9998, 0.8315, 0.6103], ["C", 0.9989, 0.3324, 0.6098], ["Si", 0.1662, 0.666, 0.5669], ["Si", 0.3334, 0.9997, 0.5675], ["Si", 0.167, 0.1673, 0.5665], ["Si", 0.3325, 0.4998, 0.5668], ["Si", 0.4993, 0.8333, 0.5666], ["Si", 0.4994, 0.3331, 0.5671], ["Si", 0.6659, 0.6656, 0.5668], ["Si", 0.8332, 0.9999, 0.5668], ["Si", 0.6662, 0.1662, 0.5668], ["Si", 0.8333, 0.4999, 0.5673], ["Si", 0.0, 0.8328, 0.567], ["Si", 0.9999, 0.3334, 0.5668], ["C", 0.1667, 0.5, 0.5525], ["C", 0.3333, 0.8333, 0.5525], ["C", 0.1667, 1.0, 0.5525], ["C", 0.3333, 0.3333, 0.5525], ["C", 0.5, 0.6667, 0.5525], ["C", 0.5, 0.1667, 0.5525], ["C", 0.6667, 0.5, 0.5525], ["C", 0.8333, 0.8333, 0.5525], ["C", 0.6667, 1.0, 0.5525], ["C", 0.8333, 0.3333, 0.5525], ["C", 0.0, 0.6667, 0.5525], ["C", 0.0, 0.1667, 0.5525], ["Si", 0.1667, 0.5, 0.5093], ["Si", 0.3333, 0.8333, 0.5093], ["Si", 0.1667, 1.0, 0.5093], ["Si", 0.3333, 0.3333, 0.5093], ["Si", 0.5, 0.6667, 0.5093], ["Si", 0.5, 0.1667, 0.5093], ["Si", 0.6667, 0.5, 0.5093], ["Si", 0.8333, 0.8333, 0.5093], ["Si", 0.6667, 1.0, 0.5093], ["Si", 0.8333, 0.3333, 0.5093], ["Si", 0.0, 0.6667, 0.5093], ["Si", 0.0, 0.1667, 0.5093], ["C", 0.1667, 0.6667, 0.495], ["C", 0.3333, 0.0, 0.495], ["C", 0.1667, 0.1667, 0.495], ["C", 0.3333, 0.5, 0.495], ["C", 0.5, 0.8333, 0.495], ["C", 0.5, 0.3333, 0.495], ["C", 0.6667, 0.6667, 0.495], ["C", 0.8333, 0.0, 0.495], ["C", 0.6667, 0.1667, 0.495], ["C", 0.8333, 0.5, 0.495], ["C", 0.0, 0.8333, 0.495], ["C", 0.0, 0.3333, 0.495], ["Si", 0.1667, 0.6667, 0.452], ["Si", 0.3333, 0.0, 0.452], ["Si", 0.1667, 0.1667, 0.452], ["Si", 0.3333, 0.5, 0.452], ["Si", 0.5, 0.8333, 0.452], ["Si", 0.5, 0.3333, 0.452], ["Si", 0.6667, 0.6667, 0.452], ["Si", 0.8333, 0.0, 0.452], ["Si", 0.6667, 0.1667, 0.452], ["Si", 0.8333, 0.5, 0.452], ["Si", 0.0, 0.8333, 0.452], ["Si", 0.0, 0.3333, 0.452], ["C", 1.0, 0.5, 0.4378], ["C", 0.1667, 0.8333, 0.4378], ["C", 0.0, 0.0, 0.4378], ["C", 0.1667, 0.3333, 0.4378], ["C", 0.3333, 0.6667, 0.4378], ["C", 0.3333, 0.1667, 0.4378], ["C", 0.5, 0.5, 0.4378], ["C", 0.6667, 0.8333, 0.4378], ["C", 0.5, 1.0, 0.4378], ["C", 0.6667, 0.3333, 0.4378], ["C", 0.8333, 0.6667, 0.4378], ["C", 0.8333, 0.1667, 0.4378], ["Si", 1.0, 0.5, 0.3947], ["Si", 0.1667, 0.8333, 0.3947], ["Si", 0.0, 0.0, 0.3947], ["Si", 0.1667, 0.3333, 0.3947], ["Si", 0.3333, 0.6667, 0.3947], ["Si", 0.3333, 0.1667, 0.3947], ["Si", 0.5, 0.5, 0.3947], ["Si", 0.6667, 0.8333, 0.3947], ["Si", 0.5, 1.0, 0.3947], ["Si", 0.6667, 0.3333, 0.3947], ["Si", 0.8333, 0.6667, 0.3947], ["Si", 0.8333, 0.1667, 0.3947], ["C", 0.1667, 0.6667, 0.3803], ["C", 0.3333, 0.0, 0.3803], ["C", 0.1667, 0.1667, 0.3803], ["C", 0.3333, 0.5, 0.3803], ["C", 0.5, 0.8333, 0.3803], ["C", 0.5, 0.3333, 0.3803], ["C", 0.6667, 0.6667, 0.3803], ["C", 0.8333, 0.0, 0.3803], ["C", 0.6667, 0.1667, 0.3803], ["C", 0.8333, 0.5, 0.3803], ["C", 0.0, 0.8333, 0.3803], ["C", 0.0, 0.3333, 0.3803], ["H", 0.1667, 0.6667, 0.356], ["H", 0.3333, 0.0, 0.356], ["H", 0.1667, 0.1667, 0.356], ["H", 0.3333, 0.5, 0.356], ["H", 0.5, 0.8333, 0.356], ["H", 0.5, 0.3333, 0.356], ["H", 0.6667, 0.6667, 0.356], ["H", 0.8333, 0.0, 0.356], ["H", 0.6667, 0.1667, 0.356], ["H", 0.8333, 0.5, 0.356], ["H", 0.0, 0.8333, 0.356], ["H", 0.0, 0.3333, 0.356], ["Si", 0.0042, 0.5078, 0.0015], ["Si", 0.1661, 0.8383, 0.9998], ["Si", 0.0063, 0.008, 0.9991], ["Si", 0.1672, 0.3386, 0.0004], ["Si", 0.3361, 0.6759, 0.0009], ["Si", 0.336, 0.176, 0.9993], ["Si", 0.5051, 0.5062, 0.9997], ["Si", 0.6662, 0.8384, 1.0], ["Si", 0.506, 0.009, 0.9997], ["Si", 0.6673, 0.3373, 0.0006], ["Si", 0.8356, 0.6772, 0.9999], ["Si", 0.8377, 0.1775, 0.9995], ["C", 0.1694, 0.674, 0.015], ["C", 0.3356, 0.0064, 0.0128], ["C", 0.1699, 0.1737, 0.0145], ["C", 0.3362, 0.506, 0.0132], ["C", 0.5026, 0.8408, 0.0149], ["C", 0.5021, 0.3389, 0.0147], ["C", 0.6679, 0.6729, 0.0147], ["C", 0.8359, 0.0067, 0.0125], ["C", 0.6705, 0.173, 0.0149], ["C", 0.8347, 0.5068, 0.0134], ["C", 0.0022, 0.84, 0.015], ["C", 0.0027, 0.3396, 0.0152], ["Si", 0.1672, 0.6681, 0.0576], ["Si", 0.3336, 0.0012, 0.0567], ["Si", 0.1672, 0.1676, 0.0573], ["Si", 0.3339, 0.5009, 0.0569], ["Si", 0.5006, 0.8347, 0.0575], ["Si", 0.5001, 0.3341, 0.0574], ["Si", 0.6668, 0.6677, 0.0574], ["Si", 0.8338, 0.0011, 0.0565], ["Si", 0.6673, 0.1675, 0.0574], ["Si", 0.8333, 0.5012, 0.057], ["Si", 0.0003, 0.8345, 0.0573], ["Si", 0.0002, 0.3339, 0.0577], ["C", 0.1667, 0.5, 0.0715], ["C", 0.3333, 0.8333, 0.0715], ["C", 0.1667, 1.0, 0.0715], ["C", 0.3333, 0.3333, 0.0715], ["C", 0.5, 0.6667, 0.0715], ["C", 0.5, 0.1667, 0.0715], ["C", 0.6667, 0.5, 0.0715], ["C", 0.8333, 0.8333, 0.0715], ["C", 0.6667, 1.0, 0.0715], ["C", 0.8333, 0.3333, 0.0715], ["C", 0.0, 0.6667, 0.0715], ["C", 0.0, 0.1667, 0.0715], ["Si", 0.1667, 0.5, 0.1147], ["Si", 0.3333, 0.8333, 0.1147], ["Si", 0.1667, 1.0, 0.1147], ["Si", 0.3333, 0.3333, 0.1147], ["Si", 0.5, 0.6667, 0.1147], ["Si", 0.5, 0.1667, 0.1147], ["Si", 0.6667, 0.5, 0.1147], ["Si", 0.8333, 0.8333, 0.1147], ["Si", 0.6667, 1.0, 0.1147], ["Si", 0.8333, 0.3333, 0.1147], ["Si", 0.0, 0.6667, 0.1147], ["Si", 0.0, 0.1667, 0.1147], ["C", 0.1667, 0.6667, 0.129], ["C", 0.3333, 0.0, 0.129], ["C", 0.1667, 0.1667, 0.129], ["C", 0.3333, 0.5, 0.129], ["C", 0.5, 0.8333, 0.129], ["C", 0.5, 0.3333, 0.129], ["C", 0.6667, 0.6667, 0.129], ["C", 0.8333, 0.0, 0.129], ["C", 0.6667, 0.1667, 0.129], ["C", 0.8333, 0.5, 0.129], ["C", 0.0, 0.8333, 0.129], ["C", 0.0, 0.3333, 0.129], ["Si", 0.1667, 0.6667, 0.172], ["Si", 0.3333, 0.0, 0.172], ["Si", 0.1667, 0.1667, 0.172], ["Si", 0.3333, 0.5, 0.172], ["Si", 0.5, 0.8333, 0.172], ["Si", 0.5, 0.3333, 0.172], ["Si", 0.6667, 0.6667, 0.172], ["Si", 0.8333, 0.0, 0.172], ["Si", 0.6667, 0.1667, 0.172], ["Si", 0.8333, 0.5, 0.172], ["Si", 0.0, 0.8333, 0.172], ["Si", 0.0, 0.3333, 0.172], ["C", 1.0, 0.5, 0.1862], ["C", 0.1667, 0.8333, 0.1862], ["C", 0.0, 0.0, 0.1862], ["C", 0.1667, 0.3333, 0.1862], ["C", 0.3333, 0.6667, 0.1862], ["C", 0.3333, 0.1667, 0.1862], ["C", 0.5, 0.5, 0.1862], ["C", 0.6667, 0.8333, 0.1862], ["C", 0.5, 1.0, 0.1862], ["C", 0.6667, 0.3333, 0.1862], ["C", 0.8333, 0.6667, 0.1862], ["C", 0.8333, 0.1667, 0.1862], ["Si", 1.0, 0.5, 0.2293], ["Si", 0.1667, 0.8333, 0.2293], ["Si", 0.0, 0.0, 0.2293], ["Si", 0.1667, 0.3333, 0.2293], ["Si", 0.3333, 0.6667, 0.2293], ["Si", 0.3333, 0.1667, 0.2293], ["Si", 0.5, 0.5, 0.2293], ["Si", 0.6667, 0.8333, 0.2293], ["Si", 0.5, 1.0, 0.2293], ["Si", 0.6667, 0.3333, 0.2293], ["Si", 0.8333, 0.6667, 0.2293], ["Si", 0.8333, 0.1667, 0.2293], ["C", 0.1667, 0.6667, 0.2437], ["C", 0.3333, 0.0, 0.2437], ["C", 0.1667, 0.1667, 0.2437], ["C", 0.3333, 0.5, 0.2437], ["C", 0.5, 0.8333, 0.2437], ["C", 0.5, 0.3333, 0.2437], ["C", 0.6667, 0.6667, 0.2437], ["C", 0.8333, 0.0, 0.2437], ["C", 0.6667, 0.1667, 0.2437], ["C", 0.8333, 0.5, 0.2437], ["C", 0.0, 0.8333, 0.2437], ["C", 0.0, 0.3333, 0.2437], ["H", 0.1667, 0.6667, 0.2681], ["H", 0.3333, 0.0, 0.2681], ["H", 0.1667, 0.1667, 0.2681], ["H", 0.3333, 0.5, 0.2681], ["H", 0.5, 0.8333, 0.2681], ["H", 0.5, 0.3333, 0.2681], ["H", 0.6667, 0.6667, 0.2681], ["H", 0.8333, 0.0, 0.2681], ["H", 0.6667, 0.1667, 0.2681], ["H", 0.8333, 0.5, 0.2681], ["H", 0.0, 0.8333, 0.2681], ["H", 0.0, 0.3333, 0.2681], ["O", 0.0109, 0.496, 0.6625], ["O", 0.6868, 0.5419, 0.7254], ["N", 0.5828, 0.2569, 0.9058], ["Nb", 0.6899, 0.6995, 0.9338], ["Ti", 0.3396, 0.4917, 0.6894], ["Nb", 0.8291, 0.9816, 0.6784], ["O", 0.211, 0.6662, 0.8536], ["O", 0.2494, 0.9709, 0.8489], ["O", 0.6333, 0.0171, 0.9064], ["N", 0.5533, 0.2551, 0.7735], ["O", 0.3638, 0.2839, 0.8358], ["N", 0.8512, 0.8697, 0.7162], ["O", 0.0359, 0.2372, 0.91], ["O", 0.0814, 0.3605, 0.8363], ["N", 0.3173, 0.7868, 0.7191], ["O", 0.156, 0.4925, 0.7077], ["Nb", 0.4862, 0.8109, 0.6928], ["Nb", 0.8247, 0.0188, 0.7459], ["O", 0.0191, 0.511, 0.9646], ["O", 0.3418, 0.6983, 0.9638], ["N", 0.3953, 0.5262, 0.8593], ["Nb", 0.1316, 0.781, 0.8642], ["N", 0.8361, 0.7059, 0.9612], ["Nb", 0.3698, 0.0891, 0.749], ["O", 0.8358, 0.8315, 0.9112], ["Nb", 0.9368, 0.1766, 0.8195], ["Ti", 0.9859, 0.3306, 0.692], ["O", 0.9561, 0.1358, 0.7763], ["Nb", 0.1765, 0.1475, 0.6921], ["O", 0.5057, 0.7048, 0.9124], ["Ti", 0.1568, 0.6713, 0.6905], ["O", 0.3118, 0.1631, 0.662], ["O", 0.6528, 0.448, 0.8536], ["O", 0.1534, 0.3347, 0.9628], ["Nb", 0.6541, 0.1851, 0.689], ["O", 0.0086, 0.6847, 0.7141], ["Ti", 0.4943, 0.3475, 0.9335], ["O", 0.2993, 0.3303, 0.7118], ["O", 0.3348, 0.8231, 0.9055], ["Nb", 0.5281, 0.4987, 0.8346], ["O", 0.69, 0.0734, 0.7618], ["O", 0.995, 0.7148, 0.8337], ["Nb", 0.2925, 0.7519, 0.7637], ["N", 0.8447, 0.3128, 0.8032], ["O", 0.4705, 0.4935, 0.6614], ["Nb", 0.2282, 0.1078, 0.8237], ["Nb", 0.6551, 0.1678, 0.7951], ["N", 0.0142, 0.0133, 0.6623], ["O", 0.1073, 0.6215, 0.784], ["Nb", 0.019, 0.8598, 0.9357], ["N", 0.6573, 0.7048, 0.8304], ["N", 0.8042, 0.5506, 0.7875], ["O", 0.515, 0.9959, 0.6628], ["O", 0.9028, 0.4633, 0.8579], ["Nb", 0.9864, 0.352, 0.8746], ["O", 0.2454, 0.1193, 0.7827], ["N", 0.3468, 0.3261, 0.9113], ["O", 0.9854, 0.1554, 0.7119], ["O", 0.5005, 0.8284, 0.8551], ["O", 0.8463, 0.2077, 0.9624], ["O", 0.1644, 0.3302, 0.6622], ["O", 0.1619, 0.5049, 0.9042], ["N", 0.8357, 0.1694, 0.6634], ["Nb", 0.6319, 0.4585, 0.7655], ["Nb", 0.3479, 0.6406, 0.88], ["O", 0.6773, 0.9834, 0.7101], ["O", 0.1479, 0.8314, 0.9627], ["O", 0.1377, 0.0213, 0.9078], ["Nb", 0.6778, 0.188, 0.9327], ["O", 0.5231, 0.5099, 0.9624], ["O", 0.5056, 0.491, 0.7893], ["N", 0.6541, 0.8292, 0.6617], ["Nb", 0.9405, 0.5343, 0.8097], ["Nb", 0.6293, 0.0267, 0.8599], ["O", 0.0436, 0.0826, 0.8318], ["O", 0.6535, 0.3221, 0.9634], ["O", 0.6689, 0.5242, 0.9131], ["N", 0.3355, 0.6741, 0.6639], ["O", 0.8355, 0.3106, 0.713], ["Ti", 0.0305, 0.3906, 0.9374], ["O", 0.8265, 0.6695, 0.662], ["O", 0.6465, 0.825, 0.9624], ["N", 0.7141, 0.0155, 0.8185], ["Nb", 0.4624, 0.8438, 0.9351], ["O", 0.4781, 0.6506, 0.7121], ["N", 0.0323, 0.0179, 0.9606], ["Ti", 0.7372, 0.4258, 0.8889], ["O", 0.3415, 0.2012, 0.962], ["O", 0.1607, 0.8045, 0.662], ["Nb", 0.1689, 0.19, 0.9287], ["N", 0.5262, 0.0188, 0.9606], ["O", 0.4277, 0.7172, 0.7838], ["Nb", 0.8441, 0.6963, 0.7045], ["O", 0.5647, 0.1321, 0.838], ["N", 0.8612, 0.3533, 0.9124], ["O", 0.7432, 0.8494, 0.7711], ["N", 0.3624, 0.9395, 0.7753], ["O", 0.1978, 0.0392, 0.7221], ["N", 0.4998, 0.1367, 0.7183], ["Nb", 0.6162, 0.811, 0.8045], ["N", 0.6525, 0.3156, 0.6631], ["O", 0.0291, 0.7335, 0.9004], ["N", 0.8481, 0.1626, 0.8626]]}, "structure_after_r2scan": {"lattice_angstrom": [[9.228, 5.328, 0.0], [-9.228, 5.328, 0.0], [0.0, 0.0, 43.916]], "sites_fractional": [["Si", 0.0006, 0.4986, 0.6243], ["Si", 0.1642, 0.8288, 0.6245], ["Si", 0.005, 0.002, 0.6236], ["Si", 0.1654, 0.334, 0.6241], ["Si", 0.3324, 0.6695, 0.6248], ["Si", 0.3314, 0.1675, 0.6246], ["Si", 0.4951, 0.5005, 0.6249], ["Si", 0.6625, 0.8298, 0.623], ["Si", 0.5024, 0.9989, 0.6232], ["Si", 0.6637, 0.3312, 0.625], ["Si", 0.8301, 0.6646, 0.6241], ["Si", 0.8327, 0.1671, 0.6238], ["C", 0.1654, 0.6651, 0.6095], ["C", 0.3326, 0.9992, 0.6113], ["C", 0.1679, 0.1691, 0.6092], ["C", 0.3307, 0.5014, 0.61], ["C", 0.498, 0.832, 0.6089], ["C", 0.4984, 0.3343, 0.6108], ["C", 0.6641, 0.6637, 0.6098], ["C", 0.8337, 0.9991, 0.6098], ["C", 0.6662, 0.1663, 0.6092], ["C", 0.8327, 0.499, 0.6109], ["C", 0.999, 0.8316, 0.6103], ["C", 0.9991, 0.3327, 0.6097], ["Si", 0.1666, 0.6661, 0.5668], ["Si", 0.3331, 0.9998, 0.5673], ["Si", 0.1669, 0.1674, 0.5666], ["Si", 0.3327, 0.5004, 0.567], ["Si", 0.4993, 0.8327, 0.5664], ["Si", 0.4996, 0.3336, 0.5673], ["Si", 0.6659, 0.6657, 0.5668], ["Si", 0.8335, 1.0, 0.5668], ["Si", 0.6667, 0.1666, 0.5666], ["Si", 0.8332, 0.4997, 0.5672], ["Si", 0.9997, 0.8328, 0.567], ["Si", 0.9999, 0.3332, 0.5667], ["C", 0.1667, 0.5, 0.5525], ["C", 0.3333, 0.8333, 0.5525], ["C", 0.1667, 1.0, 0.5525], ["C", 0.3333, 0.3333, 0.5525], ["C", 0.5, 0.6667, 0.5525], ["C", 0.5, 0.1667, 0.5525], ["C", 0.6667, 0.5, 0.5525], ["C", 0.8333, 0.8333, 0.5525], ["C", 0.6667, 1.0, 0.5525], ["C", 0.8333, 0.3333, 0.5525], ["C", 0.0, 0.6667, 0.5525], ["C", 0.0, 0.1667, 0.5525], ["Si", 0.1667, 0.5, 0.5093], ["Si", 0.3333, 0.8333, 0.5093], ["Si", 0.1667, 1.0, 0.5093], ["Si", 0.3333, 0.3333, 0.5093], ["Si", 0.5, 0.6667, 0.5093], ["Si", 0.5, 0.1667, 0.5093], ["Si", 0.6667, 0.5, 0.5093], ["Si", 0.8333, 0.8333, 0.5093], ["Si", 0.6667, 1.0, 0.5093], ["Si", 0.8333, 0.3333, 0.5093], ["Si", 0.0, 0.6667, 0.5093], ["Si", 0.0, 0.1667, 0.5093], ["C", 0.1667, 0.6667, 0.495], ["C", 0.3333, 0.0, 0.495], ["C", 0.1667, 0.1667, 0.495], ["C", 0.3333, 0.5, 0.495], ["C", 0.5, 0.8333, 0.495], ["C", 0.5, 0.3333, 0.495], ["C", 0.6667, 0.6667, 0.495], ["C", 0.8333, 0.0, 0.495], ["C", 0.6667, 0.1667, 0.495], ["C", 0.8333, 0.5, 0.495], ["C", 0.0, 0.8333, 0.495], ["C", 0.0, 0.3333, 0.495], ["Si", 0.1667, 0.6667, 0.452], ["Si", 0.3333, 0.0, 0.452], ["Si", 0.1667, 0.1667, 0.452], ["Si", 0.3333, 0.5, 0.452], ["Si", 0.5, 0.8333, 0.452], ["Si", 0.5, 0.3333, 0.452], ["Si", 0.6667, 0.6667, 0.452], ["Si", 0.8333, 0.0, 0.452], ["Si", 0.6667, 0.1667, 0.452], ["Si", 0.8333, 0.5, 0.452], ["Si", 0.0, 0.8333, 0.452], ["Si", 0.0, 0.3333, 0.452], ["C", 1.0, 0.5, 0.4378], ["C", 0.1667, 0.8333, 0.4378], ["C", 0.0, 0.0, 0.4378], ["C", 0.1667, 0.3333, 0.4378], ["C", 0.3333, 0.6667, 0.4378], ["C", 0.3333, 0.1667, 0.4378], ["C", 0.5, 0.5, 0.4378], ["C", 0.6667, 0.8333, 0.4378], ["C", 0.5, 1.0, 0.4378], ["C", 0.6667, 0.3333, 0.4378], ["C", 0.8333, 0.6667, 0.4378], ["C", 0.8333, 0.1667, 0.4378], ["Si", 1.0, 0.5, 0.3947], ["Si", 0.1667, 0.8333, 0.3947], ["Si", 0.0, 0.0, 0.3947], ["Si", 0.1667, 0.3333, 0.3947], ["Si", 0.3333, 0.6667, 0.3947], ["Si", 0.3333, 0.1667, 0.3947], ["Si", 0.5, 0.5, 0.3947], ["Si", 0.6667, 0.8333, 0.3947], ["Si", 0.5, 1.0, 0.3947], ["Si", 0.6667, 0.3333, 0.3947], ["Si", 0.8333, 0.6667, 0.3947], ["Si", 0.8333, 0.1667, 0.3947], ["C", 0.1667, 0.6667, 0.3803], ["C", 0.3333, 0.0, 0.3803], ["C", 0.1667, 0.1667, 0.3803], ["C", 0.3333, 0.5, 0.3803], ["C", 0.5, 0.8333, 0.3803], ["C", 0.5, 0.3333, 0.3803], ["C", 0.6667, 0.6667, 0.3803], ["C", 0.8333, 0.0, 0.3803], ["C", 0.6667, 0.1667, 0.3803], ["C", 0.8333, 0.5, 0.3803], ["C", 0.0, 0.8333, 0.3803], ["C", 0.0, 0.3333, 0.3803], ["H", 0.1667, 0.6667, 0.356], ["H", 0.3333, 0.0, 0.356], ["H", 0.1667, 0.1667, 0.356], ["H", 0.3333, 0.5, 0.356], ["H", 0.5, 0.8333, 0.356], ["H", 0.5, 0.3333, 0.356], ["H", 0.6667, 0.6667, 0.356], ["H", 0.8333, 0.0, 0.356], ["H", 0.6667, 0.1667, 0.356], ["H", 0.8333, 0.5, 0.356], ["H", 0.0, 0.8333, 0.356], ["H", 0.0, 0.3333, 0.356], ["Si", 0.0022, 0.5018, 0.001], ["Si", 0.164, 0.8321, 0.9998], ["Si", 0.004, 0.0013, 0.9992], ["Si", 0.1644, 0.3325, 0.0003], ["Si", 0.3338, 0.6695, 0.0006], ["Si", 0.3336, 0.1705, 0.9996], ["Si", 0.5035, 0.5009, 0.9996], ["Si", 0.6635, 0.832, 0.9993], ["Si", 0.5022, 0.0008, 0.9993], ["Si", 0.6643, 0.3301, 0.0003], ["Si", 0.834, 0.671, 0.0001], ["Si", 0.8344, 0.1708, 0.9999], ["C", 0.1674, 0.6683, 0.0146], ["C", 0.3335, 0.0014, 0.0125], ["C", 0.1676, 0.1685, 0.0145], ["C", 0.3342, 0.5006, 0.0129], ["C", 0.5004, 0.8345, 0.0147], ["C", 0.5004, 0.3341, 0.0145], ["C", 0.6664, 0.6681, 0.0145], ["C", 0.8335, 0.0008, 0.0122], ["C", 0.6672, 0.1665, 0.0147], ["C", 0.8327, 0.5007, 0.013], ["C", 0.0007, 0.8345, 0.015], ["C", 0.0004, 0.3345, 0.0151], ["Si", 0.1668, 0.6671, 0.0575], ["Si", 0.3333, 0.0002, 0.0566], ["Si", 0.1667, 0.1667, 0.0573], ["Si", 0.3336, 0.5, 0.0568], ["Si", 0.5003, 0.8337, 0.0574], ["Si", 0.4999, 0.3334, 0.0573], ["Si", 0.6665, 0.667, 0.0573], ["Si", 0.8332, 0.9999, 0.0565], ["Si", 0.6666, 0.1663, 0.0574], ["Si", 0.833, 0.5001, 0.0569], ["Si", 0.0001, 0.8336, 0.0574], ["Si", 0.9999, 0.3332, 0.0576], ["C", 0.1667, 0.5, 0.0715], ["C", 0.3333, 0.8333, 0.0715], ["C", 0.1667, 1.0, 0.0715], ["C", 0.3333, 0.3333, 0.0715], ["C", 0.5, 0.6667, 0.0715], ["C", 0.5, 0.1667, 0.0715], ["C", 0.6667, 0.5, 0.0715], ["C", 0.8333, 0.8333, 0.0715], ["C", 0.6667, 1.0, 0.0715], ["C", 0.8333, 0.3333, 0.0715], ["C", 0.0, 0.6667, 0.0715], ["C", 0.0, 0.1667, 0.0715], ["Si", 0.1667, 0.5, 0.1147], ["Si", 0.3333, 0.8333, 0.1147], ["Si", 0.1667, 1.0, 0.1147], ["Si", 0.3333, 0.3333, 0.1147], ["Si", 0.5, 0.6667, 0.1147], ["Si", 0.5, 0.1667, 0.1147], ["Si", 0.6667, 0.5, 0.1147], ["Si", 0.8333, 0.8333, 0.1147], ["Si", 0.6667, 1.0, 0.1147], ["Si", 0.8333, 0.3333, 0.1147], ["Si", 0.0, 0.6667, 0.1147], ["Si", 0.0, 0.1667, 0.1147], ["C", 0.1667, 0.6667, 0.129], ["C", 0.3333, 0.0, 0.129], ["C", 0.1667, 0.1667, 0.129], ["C", 0.3333, 0.5, 0.129], ["C", 0.5, 0.8333, 0.129], ["C", 0.5, 0.3333, 0.129], ["C", 0.6667, 0.6667, 0.129], ["C", 0.8333, 0.0, 0.129], ["C", 0.6667, 0.1667, 0.129], ["C", 0.8333, 0.5, 0.129], ["C", 0.0, 0.8333, 0.129], ["C", 0.0, 0.3333, 0.129], ["Si", 0.1667, 0.6667, 0.172], ["Si", 0.3333, 0.0, 0.172], ["Si", 0.1667, 0.1667, 0.172], ["Si", 0.3333, 0.5, 0.172], ["Si", 0.5, 0.8333, 0.172], ["Si", 0.5, 0.3333, 0.172], ["Si", 0.6667, 0.6667, 0.172], ["Si", 0.8333, 0.0, 0.172], ["Si", 0.6667, 0.1667, 0.172], ["Si", 0.8333, 0.5, 0.172], ["Si", 0.0, 0.8333, 0.172], ["Si", 0.0, 0.3333, 0.172], ["C", 1.0, 0.5, 0.1862], ["C", 0.1667, 0.8333, 0.1862], ["C", 0.0, 0.0, 0.1862], ["C", 0.1667, 0.3333, 0.1862], ["C", 0.3333, 0.6667, 0.1862], ["C", 0.3333, 0.1667, 0.1862], ["C", 0.5, 0.5, 0.1862], ["C", 0.6667, 0.8333, 0.1862], ["C", 0.5, 1.0, 0.1862], ["C", 0.6667, 0.3333, 0.1862], ["C", 0.8333, 0.6667, 0.1862], ["C", 0.8333, 0.1667, 0.1862], ["Si", 1.0, 0.5, 0.2293], ["Si", 0.1667, 0.8333, 0.2293], ["Si", 0.0, 0.0, 0.2293], ["Si", 0.1667, 0.3333, 0.2293], ["Si", 0.3333, 0.6667, 0.2293], ["Si", 0.3333, 0.1667, 0.2293], ["Si", 0.5, 0.5, 0.2293], ["Si", 0.6667, 0.8333, 0.2293], ["Si", 0.5, 1.0, 0.2293], ["Si", 0.6667, 0.3333, 0.2293], ["Si", 0.8333, 0.6667, 0.2293], ["Si", 0.8333, 0.1667, 0.2293], ["C", 0.1667, 0.6667, 0.2437], ["C", 0.3333, 0.0, 0.2437], ["C", 0.1667, 0.1667, 0.2437], ["C", 0.3333, 0.5, 0.2437], ["C", 0.5, 0.8333, 0.2437], ["C", 0.5, 0.3333, 0.2437], ["C", 0.6667, 0.6667, 0.2437], ["C", 0.8333, 0.0, 0.2437], ["C", 0.6667, 0.1667, 0.2437], ["C", 0.8333, 0.5, 0.2437], ["C", 0.0, 0.8333, 0.2437], ["C", 0.0, 0.3333, 0.2437], ["H", 0.1667, 0.6667, 0.2681], ["H", 0.3333, 0.0, 0.2681], ["H", 0.1667, 0.1667, 0.2681], ["H", 0.3333, 0.5, 0.2681], ["H", 0.5, 0.8333, 0.2681], ["H", 0.5, 0.3333, 0.2681], ["H", 0.6667, 0.6667, 0.2681], ["H", 0.8333, 0.0, 0.2681], ["H", 0.6667, 0.1667, 0.2681], ["H", 0.8333, 0.5, 0.2681], ["H", 0.0, 0.8333, 0.2681], ["H", 0.0, 0.3333, 0.2681], ["O", 0.0158, 0.4976, 0.662], ["O", 0.6776, 0.512, 0.7266], ["N", 0.5707, 0.2401, 0.906], ["Nb", 0.6899, 0.6861, 0.9336], ["Ti", 0.3491, 0.5129, 0.69], ["Nb", 0.8308, 0.972, 0.6795], ["O", 0.2056, 0.6231, 0.8539], ["O", 0.2513, 0.9313, 0.8502], ["O", 0.614, 0.9995, 0.9051], ["N", 0.531, 0.1918, 0.7674], ["O", 0.3638, 0.2431, 0.8318], ["N", 0.847, 0.8515, 0.717], ["O", 0.0177, 0.2035, 0.9116], ["O", 0.0816, 0.2973, 0.8416], ["N", 0.2917, 0.79, 0.7204], ["O", 0.1607, 0.4981, 0.7089], ["Nb", 0.4746, 0.8413, 0.6944], ["Nb", 0.7958, 0.9622, 0.7486], ["O", 0.014, 0.498, 0.9638], ["O", 0.3392, 0.687, 0.9633], ["N", 0.3869, 0.4958, 0.8579], ["Nb", 0.1297, 0.742, 0.8654], ["N", 0.8348, 0.6958, 0.9612], ["Nb", 0.3583, 0.9976, 0.7435], ["O", 0.835, 0.8168, 0.9101], ["Nb", 0.9205, 0.1162, 0.8204], ["Ti", 0.0015, 0.3252, 0.6927], ["O", 0.9378, 0.058, 0.7787], ["Nb", 0.1869, 0.1535, 0.6936], ["O", 0.5039, 0.687, 0.9116], ["Ti", 0.143, 0.6659, 0.6886], ["O", 0.3161, 0.1684, 0.6618], ["O", 0.6504, 0.4369, 0.8538], ["O", 0.1461, 0.3208, 0.9627], ["Nb", 0.6772, 0.1875, 0.6886], ["O", 0.9918, 0.6647, 0.7131], ["Ti", 0.4888, 0.3382, 0.934], ["O", 0.3077, 0.3406, 0.7102], ["O", 0.3223, 0.7884, 0.9039], ["Nb", 0.5129, 0.459, 0.8327], ["O", 0.725, 0.0972, 0.7593], ["O", 0.993, 0.6685, 0.8346], ["Nb", 0.2775, 0.6848, 0.7618], ["N", 0.8865, 0.2781, 0.8051], ["O", 0.4764, 0.5083, 0.6619], ["Nb", 0.2286, 0.0583, 0.8224], ["Nb", 0.6784, 0.169, 0.7929], ["N", 0.0169, 0.0149, 0.6627], ["O", 0.0894, 0.5822, 0.7819], ["Nb", 0.0174, 0.8474, 0.9356], ["N", 0.6274, 0.6675, 0.8227], ["N", 0.7653, 0.4454, 0.7904], ["O", 0.5194, 0.9937, 0.6608], ["O", 0.893, 0.4119, 0.8569], ["Nb", 0.9783, 0.3018, 0.8748], ["O", 0.2397, 0.0229, 0.7828], ["N", 0.341, 0.3217, 0.912], ["O", 0.006, 0.1638, 0.7101], ["O", 0.4899, 0.8033, 0.8511], ["O", 0.8396, 0.1952, 0.9624], ["O", 0.1645, 0.3379, 0.662], ["O", 0.148, 0.467, 0.9038], ["N", 0.8353, 0.1661, 0.6636], ["Nb", 0.6073, 0.3943, 0.7639], ["Nb", 0.3349, 0.5981, 0.8819], ["O", 0.685, 0.9751, 0.7105], ["O", 0.1459, 0.8202, 0.9625], ["O", 0.1413, 0.0097, 0.9086], ["Nb", 0.6657, 0.1696, 0.9327], ["O", 0.5226, 0.5023, 0.9622], ["O", 0.4867, 0.4285, 0.7876], ["N", 0.6588, 0.8327, 0.6618], ["Nb", 0.9355, 0.4847, 0.8105], ["Nb", 0.6215, 0.0084, 0.8572], ["O", 0.0465, 0.0365, 0.8306], ["O", 0.646, 0.3075, 0.9631], ["O", 0.6662, 0.5089, 0.9133], ["N", 0.3346, 0.684, 0.6649], ["O", 0.8476, 0.3155, 0.7122], ["Ti", 0.0113, 0.3653, 0.9383], ["O", 0.8202, 0.66, 0.6618], ["O", 0.6428, 0.814, 0.9615], ["N", 0.6939, 0.9906, 0.8147], ["Nb", 0.4578, 0.8268, 0.9338], ["O", 0.4644, 0.6729, 0.7143], ["N", 0.0284, 0.0037, 0.9606], ["Ti", 0.7279, 0.4026, 0.889], ["O", 0.3367, 0.1927, 0.962], ["O", 0.1545, 0.804, 0.6616], ["Nb", 0.1667, 0.1757, 0.9297], ["N", 0.5178, 0.0, 0.96], ["O", 0.3814, 0.6165, 0.7846], ["Nb", 0.8256, 0.6693, 0.7046], ["O", 0.5858, 0.1386, 0.8369], ["N", 0.8476, 0.3266, 0.912], ["O", 0.6591, 0.807, 0.7681], ["N", 0.3784, 0.8657, 0.7774], ["O", 0.2192, 0.0401, 0.7207], ["N", 0.5, 0.0629, 0.7147], ["Nb", 0.5467, 0.766, 0.808], ["N", 0.6563, 0.309, 0.6635], ["O", 0.0255, 0.7127, 0.9008], ["N", 0.8321, 0.1083, 0.8633]]}, "definitions": "The barrier for holes is the channel's valence edge less the insulator's, and that for electrons is the insulator's conduction edge less the channel's. By our own rule, the glass's valence edge passes over one filled level for every 20 anions, which in oxides usually puts it 0.2 to 0.7 eV under the highest, and with nitrogen can put it further. Its conduction edge passes over up to as many empty levels that are spread over fewer than ten atoms.", "run_times": ["r²SCAN and HSE06 on the channel's crystal (8 atoms): 8 s on 16 vCPUs (Intel Xeon).", "melt, quench and vibrations of the glass with PET-MAD, 6 runs (108 atoms): 1,776 to 2,561 s each on 4 vCPUs (AMD EPYC).", "r²SCAN relaxation of the glass in the DFT code, 6 runs (108 atoms): 323 to 828 s each on 16 vCPUs (AMD EPYC, Intel Xeon).", "levels of the glass in the DFT code, once with HSE06 and twice with dielectric-dependent PBE0, 6 runs (108 atoms): 429 to 941 s each on 16 vCPUs (AMD EPYC, Intel Xeon).", "melt and quench of the insulator on the channel with PET-MAD, 10 runs (271 atoms): 695 to 1,587 s each on 16 vCPUs (AMD EPYC, Intel Xeon).", "r²SCAN relaxation of the stack in the DFT code, 10 runs (367 atoms): 182 to 690 s each on 16 vCPUs (AMD EPYC, Intel Xeon)."]}